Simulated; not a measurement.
{"formula": "HoMnTeO6", "space_group": "C2/c", "property": "effective masses", "method": {"name": "r²SCAN+U without spin–orbit coupling or phonons, as the bare bands' conductivity masses, averaged over each edge's carriers at 300 K", "program": "Our DFT code and BoltzTraP2 26.3.1"}, "notes": ["A carrier's mass is the harmonic mean over directions.", "The distance to the next band is the least at one k-point, among the states within 0.1 eV of the edge.", "Real 4f levels, which are left out, can lie within the gap, and then take the place of a band edge.", "The moments are held in their order, which a real crystal may have lost at 300 K. Another order, even of nearly the same energy, can halve or double a heavy mass.", "Values are capped at 50 mₑ. A heavier mass is only rough, and the interpolation's noise can make it far too light.", "These masses can depend strongly on the U, and with the same U two codes differed by a quarter in one of our tests. Real carriers in such a crystal may hop as small polarons, which are left out.", "The remaining notes are on the crystal's structure and ground state.", "Ho is calculated as trivalent, with its 4f electrons held in the core, so their moment and levels are left out. Its PAW file is pslibrary's, regenerated with an added f projector that was set by agreement with VASP.", "VASP's runs for spin–orbit coupling didn't start from the ground state's filling of the orbitals, and with a U they may have ended in others.", "In our tests on oxides, the gap in r²SCAN with a U missed measured ones by 0.5 eV on average, and was about as often too wide as too narrow.", "The ground state's values with spin–orbit coupling are our DFT code's without it, plus the changes that VASP finds in r²SCAN+U, since our DFT code can't add it with our PAW files that hold 4f electrons in the core.", "r²SCAN+U can choose the wrong magnetic order, or give one to a crystal that really has none.", "With a U, an order of the d orbitals can distort a crystal far more than it really does."], "caution": "Some of these results are doubtful; see the notes after them.", "structure": {"cell": {"a": 5.273, "b": 8.725, "c": 9.642, "beta": 91.5}, "sites": [["Ho", "4a", 0, 0, 0], ["Mn", "4e", 0, 0.3291, 0.25], ["Te", "4e", 0, 0.6664, 0.25], ["O", "8f", 0.1375, 0.4977, 0.36], ["O", "8f", 0.1562, 0.1877, 0.8685], ["O", "8f", 0.1885, 0.1729, 0.3549]], "relaxed_in": "r²SCAN+U (U = 1.7 eV on Mn)", "starting_structure": "a calculated one from the Open Quantum Materials Database"}, "values": {"electron_mass_mₑ": 15, "electron_masses_by_direction_mₑ": {"along b": 6.8, "at 20° from [101]": 23, "at 13° from [10−1]": "over 50"}, "electron_density_of_states_mass_mₑ": 14, "effective_density_of_conduction_states_at_300_K_per_cm3": 1.4e+21, "distance_to_the_next_conduction_band_of_its_spin_eV": 0.0, "hole_mass_mₑ": 16, "hole_masses_by_direction_mₑ": {"at 4° from a": 5.9, "at 4° from the normal to the ab plane": "over 50", "along b": "over 50"}, "hole_density_of_states_mass_mₑ": 16, "effective_density_of_valence_states_at_300_K_per_cm3": 1.5e+21, "distance_to_the_next_valence_band_of_its_spin_eV": 0.0}, "ground_state": {"method": "r²SCAN+U", "program": "our DFT code", "energy_above_hull_meV_per_atom": 2, "magnetic_order_without_4f_moments": "antiferromagnetic"}, "notes_on_the_results": {"notes": ["Electrons: 6.84 mₑ along b, 23.4 at 20° from [101] and 110 at 13° from [10−1], with a harmonic mean of 15.1. Their density-of-states mass, with all bands and valleys, is 14.3 mₑ. At the edge's own wavevector, the next band of its spin lies 0.05 eV higher. Among the states within 0.1 eV of the edge, that vertical distance falls to zero.", "Holes: 5.86 mₑ at 4° from a, 71 at 4° from the normal to the ab plane and 120 along b, with a harmonic mean of 15.6. Their density-of-states mass, with all bands and valleys, is 15.6 mₑ. At the edge's own wavevector, the next band of its spin lies 0.04 eV lower. Among the states within 0.1 eV of the edge, that vertical distance falls to zero.", "The gap of these bands, 1.61 eV, is well under HSE06's, 3.18, but HSE06 can overstate the gaps of such compounds, so either may be the nearer.", "The magnetic cell is twice as large as the crystal's primitive cell. That folds the bands, so the next band can be the same one, brought from another wavevector.", "The remaining notes are on the crystal's structure and ground state.", "The crystal's relaxation began in space group P-31c with 18 atoms in the primitive cell, and didn't keep that symmetry."], "on_the_method": {"known_error": "We have no test on magnets or on bands as narrow as its electrons' and holes', whose masses depend strongly on the functional and the U, and whose real carriers often hop as small polarons."}}, "run_times": {"this_property": ["Our DFT code, r²SCAN+U single point with band energies, 5 runs (36 atoms, 90 k-points, spin-polarised): from 87 s (bands at 46 k-points) to 7.1 min (bands at 320 k-points) on 16 vCPUs (Intel Xeon), summing to 21 min.", "BoltzTraP2, band interpolation and Boltzmann transport (36 atoms, 8 bands, 231 irreducible k-points): 4 s on 4 vCPUs (AMD EPYC).", "Together these used 5.5 vCPU-hours."]}}